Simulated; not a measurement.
{"formula": "CsKWF6", "space_group": "P-31c", "property": "effective masses", "method": {"name": "r²SCAN+U without spin–orbit coupling or phonons, as the bare bands' conductivity masses, averaged over each edge's carriers at 300 K", "program": "The DFT code and BoltzTraP2 26.3.1"}, "notes": ["A carrier's mass is the harmonic mean over directions.", "The distance to the next band is the least at one k-point, among the states within 0.1 eV of the edge.", "A density-of-states mass is that of one band with both spins which would hold as many carriers.", "Spin–orbit coupling on its heavy atoms can change the masses markedly.", "The moments are held in their order, which a real crystal may have lost at 300 K. Another order, even of nearly the same energy, can halve or double a heavy mass.", "Values are capped at 50 mₑ. A heavier mass is only rough, and the interpolation's noise can make it far too light.", "These masses can depend strongly on the U, and with the same U two codes differed by a quarter in one of our tests. Real carriers in such a crystal may hop as small polarons, which are left out.", "The remaining notes are on the crystal's structure and ground state.", "The gap in r²SCAN+U may be too narrow, but a U on Mo or W can also open a gap in a crystal that is really a metal.", "The magnetic orders were compared without spin–orbit coupling, which is strong on W, and can change which is lowest.", "r²SCAN+U can choose the wrong magnetic order, or give one to a crystal that really has none."], "caution": "Some of these results are doubtful; see the notes after them.", "structure": {"cell": {"a": 6.354, "c": 11.736}, "sites": [["Cs", "2b", 0, 0, 0], ["K", "2c", "1/3", "2/3", 0.25], ["W", "2d", "2/3", "1/3", 0.25], ["F", "12i", 0.0767, 0.4152, 0.6519]], "relaxed_in": "r²SCAN+U (U = 3 eV on W)", "starting_structure": "a calculated one from the Alexandria database"}, "values": {"electron_mass_mₑ": "over 50", "electron_masses_by_direction_mₑ": {"in the ab plane": "over 50", "along c": 45}, "electron_density_of_states_mass_mₑ": 12, "effective_density_of_conduction_states_at_300_K_per_cm3": 9.9e+20, "conduction_bottom_at": "Γ", "distance_to_the_next_conduction_band_of_its_spin_eV": 0.0, "distance_to_the_conduction_bottom_of_the_other_spin_eV": 0.95, "hole_mass_mₑ": "over 50", "hole_density_of_states_mass_mₑ": 24, "effective_density_of_valence_states_at_300_K_per_cm3": 2.9e+21, "valence_top_at": "Γ", "distance_to_the_next_valence_band_of_its_spin_eV": 0.0, "distance_to_the_valence_top_of_the_other_spin_eV": "over 3"}, "ground_state": {"method": "r²SCAN+U", "program": "dft", "energy_above_hull_meV_per_atom": 36, "magnetic_order": "ferromagnetic", "kind_of_order_is_decided_in_this_method": false}, "notes_on_the_results": {"notes": ["Electrons, whose edge lies at Γ: 90 mₑ in the ab plane and 44.8 along c, with a harmonic mean of 67. Their density-of-states mass, that of one band with both spins which would hold as many carriers as all their valleys do, is 11.6 mₑ. At the edge's own wavevector, the next band of its spin lies 0.06 eV higher. Among the states within 0.1 eV of the edge, that vertical distance falls to zero. The other spin's edge lies about 0.95 eV higher.", "Holes, whose edge lies at Γ: 110 mₑ in all directions. Their density-of-states mass, that of one band with both spins which would hold as many carriers as all their valleys do, is 23.5 mₑ. Two bands of one spin meet at the edge, to within 5 meV. The other spin's edge lies about 3.78 eV lower.", "The interpolation failed our checks on a uniform k-mesh of 196 points, so these masses are from one of 1,183, with any finer points near the band edges.", "The remaining notes are on the crystal's structure and ground state.", "The lowest calculated mixture of competing phases rests on the fitted energy of W, with which that metal's compounds are usually off by 0.1 eV for each of its atoms, and seldom by over 0.3. Alloys and other metal-rich compounds of W are left out in r²SCAN+U, and one of them might lower the mixture.", "The magnetic order is undecided, since the lowest states are too close to rank with confidence.", "The gap depends on the order: in r²SCAN+U and on the same k-points, another state, with opposed spins and no net moment, has a gap that is 0.05 eV wider."], "on_the_method": {"known_error": "We have no test on magnets or on bands as narrow as its electrons' and holes', whose masses depend strongly on the functional and the U, and whose real carriers often hop as small polarons."}}, "run_times": {"this_property": ["r²SCAN+U single point with band energies, 13 runs (18 atoms, 144 k-points, spin-polarised): from 10 s (bands at 27 k-points) to 1.9 min (bands at 320 k-points) on 16 vCPUs, summing to 9.8 min.", "BoltzTraP2, band interpolation and Boltzmann transport, 3 runs (18 atoms, 6 bands): from 3 s (31 irreducible k-points) to 11 s (335 irreducible k-points) on 4 vCPUs (AMD EPYC), summing to 17 s.", "Together these used 2.6 vCPU-hours."]}}